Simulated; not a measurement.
{"formula": "ZrF4", "space_group": "P4_2/m", "property": "large polarons", "method": {"name": "r²SCAN, by Fröhlich's model and Feynman's solution of it, from the band masses, the Born charges and the vibrations at Γ", "program": "dft", "known_error": "In our tests on six simple semiconductors and halides, the electrons' coupling lay within 20% of the value that follows from measurements in five (listed by Devreese, arXiv:cond-mat/0004497) and was half of it in CuCl (whose measured phonon we took from memory), and holes, edges of d or f bands and compounds of Pb, Bi or Po weren't tested."}, "notes": ["Masses are in electron masses, at the polar phonons' energy from each band edge, and α is the Fröhlich coupling. The model leaves out short-range forces, which can trap a carrier whatever its α.", "The remaining notes are on the crystal's structure and ground state.", "The gap of a halide in r²SCAN is typically 25 to 35% too narrow, by our tests."], "caution": "Some of these results are doubtful; see the notes after them.", "structure": {"cell": {"a": 7.917, "c": 7.73}, "sites": [["Zr", "8k", 0.1804, 0.3173, 0.2301], ["F", "4i", 0, 0.5, 0.2982], ["F", "4j", 0.1646, 0.4617, 0], ["F", "4j", 0.2082, 0.1715, 0], ["F", "4j", 0.3188, 0.8046, 0], ["F", "8k", 0.0597, 0.7886, 0.1928], ["F", "8k", 0.2968, 0.5638, 0.2871]], "relaxed_in": "r²SCAN", "starting_structure": "a measured one from the Crystallography Open Database"}, "values": {"electron_frohlich_coupling": 6.51, "electron_polaron_binding_meV": null, "electron_polaron_mass_m_e": null, "hole_frohlich_coupling": null, "hole_polaron_binding_meV": null, "hole_polaron_mass_m_e": null, "mean_longitudinal_polar_phonon_meV": 66}, "ground_state": {"method": "r²SCAN", "program": "dft", "energy_above_hull_meV_per_atom": 0, "magnetic_order": "none"}, "notes_on_the_results": {"notes": ["ε∞ is 2.71 and ε₀ is 11.0, and 1/ε∞ − 1/ε₀, as a mean over directions, is 0.278. The longitudinal polar modes that screen most lie between 40 and 80 meV.", "Electrons, at M: the conductivity mass is 2.5, and α uses ⟨√m⟩² = 2.6. Summed over the polar modes, α is 6.51, and with a mean phonon of 66 meV the length √(ħ/2mω) is 4.7 Å. The polaron is bound by 490 meV, and its mass is 28. The polaron's binding and mass count as no value, since so strongly coupled a carrier may well trap itself and hop, which a large polaron's model doesn't describe.", "Holes, at M: their bands are flat in some direction, so they have no mass, and the model doesn't apply."]}, "run_times": {"this_property": ["r²SCAN DFPT Γ-point phonons, permittivity and Born charges with their ground state (40 atoms, 3×3×3 k-mesh, further k-points of its own for the field's response): 1.8 min on 16 vCPUs (AMD EPYC).", "r²SCAN single point with band energies (40 atoms, 3×3×3 k-mesh, bands at 49 k-points): 15 s on 16 vCPUs (AMD EPYC).", "Together these used 32 vCPU-minutes."]}}